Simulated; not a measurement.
{"formula": "Ra4SrBr10", "space_group": "I4/m", "property": "relaxed structure and formation energy", "method": {"name": "r²SCAN+rVV10", "program": "dft", "known_error": "On compounds with a large volume per atom in our tests, it missed measured formation enthalpies by 0.06 eV per atom and volumes by 1.7% on average."}, "notes": ["A learned potential took the relaxation's first steps, and DFT finished it. No distortion of lower symmetry was looked for, except any that an order of spins or orbitals brings, so the crystal may be unstable against one.", "The values with spin–orbit coupling rest on a further run, with no atom moved. All the others leave it out.", "The hull is built from a list of measured and predicted phases of these elements, in the same method. Most of those were relaxed by a learned potential and then loosely by DFT, which in a few left the potential's cell as it was.", "A label such as Br1 counts that element's sites, in the structure's order.", "The formation energy is relative to bcc Ra, fcc Sr (ferromagnetic in r²SCAN+rVV10, unlike the real metal; the moments lower that metal by about 8 meV per Sr atom) and solid Br₂.", "Our list of phases has no other structure of this formula, so none was compared.", "Nearly all the compounds of Ra from which the hull is built are copies of like elements' compounds, so a missing competing phase is likelier than usual.", "Radium has no stable isotope, so this crystal is radioactive.", "The gap of a halide in r²SCAN+rVV10 is typically 25 to 35% too narrow, by our tests."], "values": {"formation_energy_eV_per_atom": -2.464, "energy_above_hull_meV_per_atom": 32, "cohesive_energy_eV_per_atom": 4.03, "band_gap_eV": 4.77, "gap_is_direct": false, "least_direct_gap_eV": 4.92, "density_g_per_cm3": 5.11, "volume_Å3_per_atom": 38.77, "magnetic_order": "none", "formation_energy_with_spin_orbit_eV_per_atom": -2.458, "band_gap_with_spin_orbit_eV": 4.75, "least_direct_gap_with_spin_orbit_eV": 4.78, "dimensions_of_bonding": 3, "is_polar": false, "nearest_neighbours_Å": {"Sr–Br": 3.24, "Ra–Br": 3.37}, "neighbours": {"Ra": "8 Br (2 at 3.37, 2 at 3.38 and 4 at 3.39 Å) [RaBr₈ cube]", "Sr": "8 Br at 3.24 Å [SrBr₈ cube]", "Br1": "4 Ra at 3.38 Å", "Br2": "1 Sr at 3.24 Å and 3 Ra (1 at 3.37 and 2 at 3.39 Å)"}, "lowest_mixture_of_other_formulas": [{"formula": "Ra2SrBr6", "space_group": "P-62m", "share_of_atoms": 0.6, "formation_energy_eV_per_atom": -2.486, "structure_is_by_analogy": true}, {"formula": "RaBr2", "space_group": "Pnma", "share_of_atoms": 0.4, "formation_energy_eV_per_atom": -2.511, "structure_is_by_analogy": true}], "energy_above_that_mixture_meV_per_atom": 32}, "structure": {"cell": {"a": 12.246, "c": 7.755}, "sites": [["Ra", "8h", 0.2023, 0.3994, 0], ["Sr", "2a", 0, 0, 0], ["Br", "4d", 0, 0.5, 0.25], ["Br", "16i", 0.097, 0.1933, 0.2409]], "relaxed_in": "r²SCAN+rVV10", "before_relaxation": {"source": "a guess, made by putting other elements into another crystal's structure, with its cell estimated from like compounds, by learned potentials and a fit to DFT's volumes", "space_group": "I4/m", "cell": {"a": 12.339, "c": 7.808}, "sites": [["Ra", "8h", 0.2025, 0.3998, 0], ["Sr", "2a", 0, 0, 0], ["Br", "4d", 0, 0.5, 0.25], ["Br", "16i", 0.0962, 0.1933, 0.2397]]}}, "notes_on_the_results": {"notes": ["Through its 8 Br, Ra shares edges with 9 Ra and 3 Sr. Through its 8 Br, Sr shares edges with 12 Ra.", "The relaxed crystal is itself among the listed phases, one built by analogy with a form of Ba₄SrBr₁₀.", "No moments survive from a start with parallel spins.", "The band gap is indirect, from the zone-boundary point k = (0.5, 0.5, 0) to Γ. The least direct gap lies at Γ. Here k is in the reciprocal axes of the conventional cell."]}, "run_times": {"relaxation_and_ground_state": ["The learned potential PET-MAD, first guess at the structure, which DFT may not use (15 atoms): 10 s on 4 vCPUs (Intel Xeon).", "r²SCAN+rVV10 single point, 2 runs (15 atoms, 3×3×3 k-mesh): 58 s and 1.9 min (spin-polarised) on 4 vCPUs (Intel Xeon).", "r²SCAN+rVV10 relaxation, 2 runs (15 atoms): 38 s (81 k-points, 2 steps) and 2.3 min (3×3×3 k-mesh, 7 steps) on 16 vCPUs (Intel Xeon).", "r²SCAN+rVV10 single point with band energies, 2 runs (15 atoms, 3×3×3 k-mesh): 26 s (bands at 27 k-points) and 29 s (bands at 12 k-points) on 16 vCPUs (Intel Xeon).", "r²SCAN+rVV10+SOC single point with band energies (15 atoms, 3×3×3 k-mesh, bands at 6 k-points): 1.8 min on 16 vCPUs (Intel Xeon).", "Together these used 1.7 vCPU-hours."]}}